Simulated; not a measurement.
{"formula": "Sr2Cu", "space_group": "C2/m", "property": "electric field gradients and quadrupole couplings", "method": {"name": "r²SCAN+rVV10", "program": "dft", "known_error": "These runs use the DFT code's usual PAW data, as the ground state did."}, "notes": ["The gradients are for atoms at rest. Vzz is the tensor's principal value of largest size. A coupling is the size of eQVzz/h, for the isotope's tabulated quadrupole moment Q (Stone, IAEA, INDC(NDS)-0833, 2021). A site's number counts its element's sites in the structure's order.", "The gradients are those of the magnetic state, whose order, uneven filling of the orbitals or slight distortion can give a site a gradient or an asymmetry that the structure's symmetry forbids. Where it makes a site's atoms differ, the largest is given. An NQR line leaves out the hyperfine field of that order, which would split it."], "caution": "Some of these results are doubtful; see the notes after them.", "structure": {"cell": {"a": 15.657, "b": 4.316, "c": 6.83, "beta": 100.47}, "sites": [["Sr", "4i", 0.0869, 0, 0.2868], ["Sr", "4i", 0.3402, 0, 0.1949], ["Cu", "4i", 0.2618, 0, 0.5866]], "relaxed_in": "r²SCAN+rVV10", "starting_structure": "a calculated one from the Alexandria database"}, "values": {"sites": {"Sr1": {"Vzz_1e21_V_per_m2": -2.74, "asymmetry": 0.61, "isotope": "87Sr", "quadrupole_coupling_size_MHz": 20.2, "highest_NQR_line_MHz": 3.27}, "Sr2": {"Vzz_1e21_V_per_m2": 3.45, "asymmetry": 0.7, "isotope": "87Sr", "quadrupole_coupling_size_MHz": 25.5, "highest_NQR_line_MHz": 4.07}, "Cu": {"Vzz_1e21_V_per_m2": 3.62, "asymmetry": 0.91, "Vzz_axis": "at 89° to its shortest bond (to Cu)", "isotope": "63Cu", "quadrupole_coupling_size_MHz": 19.2, "highest_NQR_line_MHz": 10.9}}}, "ground_state": {"method": "r²SCAN+rVV10", "program": "dft", "energy_above_hull_meV_per_atom": 11, "magnetic_order": "ferromagnetic"}, "notes_on_the_results": {"notes": ["At Sr1 and Sr2, a coarser mesh of k-points may change the gradient by up to a quarter, or by 0.04 × 10²¹ V/m² where it is small.", "Where the asymmetry is near 1, Vzz's sign and axis say little.", "The remaining notes are on the crystal's structure and ground state.", "DFT often gives a metal weak moments that the real one lacks, so this one's may not be real."]}, "run_times": {"this_property": ["r²SCAN+rVV10 single point with electric field gradients (6 atoms, 1,800 k-points, spin-polarised): 4.0 min on 16 vCPUs (Intel Xeon).", "r²SCAN+rVV10 single point with electric field gradients on a coarser k-mesh as a check (6 atoms, 960 k-points, spin-polarised): 74 s on 16 vCPUs (Intel Xeon).", "Together these used 83 vCPU-minutes."]}}